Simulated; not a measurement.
{"material": "amorphous SiO₂/largely crystalline HfO₂ with an oxide layer of Zr, at 3.6×10¹⁴ cations/cm²", "family": "thinner and thicker dipole layers between amorphous silica and largely crystalline hafnia", "design": {"dopant": "Zr", "codopant": null, "share": 50, "cations": 4}, "added_cations_1e14_per_cm2": {"Zr": 3.63}, "method": "Learned potentials made this structure. NEP89 quenched the two films, and PET-MAD relaxed them, and then, with every mass set to 25 u, melted the middle of the stack at 5000 K, held it at 3200 K for 4.5 ps, cooled it to 1400 K in 9 ps and then to 100 K, and relaxed it. r²SCAN at 500 eV (PAW, Γ point, dipole correction) then relaxed it for up to 12 steps, towards 0.12 eV/Å. Atoms tagged 0 stayed where the potentials put them, and those tagged 2 moved as one body. The undoped stacks' and crystalline oxides' values were calculated beforehand in the DFT code, with the same PAW files. A threshold shift is the vacuum step of a blank, which is the same stack with a layer of HfO₂, less this stack's. The blank's layer has as many cations as this one. What HSE06 adds to the blank is taken from a blank with eight. No cell was tested for whether bonds still join the silica to the hafnia.", "check_against_measurements": "At this dose the method failed its check. With La, Al and Y, mean shifts from the blank were 0.165 V off, where predicting no shift gives 0.166, though the three came out in the measured order. From the stack with no layer, which wasn't the check's zero, they were 0.05 V off. The measured values were interpolated or scaled from other doses, and the other elements and quantities are unchecked at this one. No measured shift was compared for Zr.", "limits": "There is no silicon channel, gate metal or fixed charge, and the layer was put at the interface by hand. The potentials have no explicit long-range electrostatics. PET-MAD's energies favour large dipoles more than r²SCAN's do, so it probably exaggerates differences between layers. The slab's free faces can set its gap. The melt's height is fixed by an assumed volume for each oxide, which the added thickness mostly repeats.", "note": "This is one small glass. Its step scatters from glass to glass by 0.6 to 1.2 V, depending on the layer, so only the mean of many is a prediction. A state's shares are as the DFT code divides it among the atoms, and another division would give other shares.", "zero_of_the_shifts": "The blank only adds HfO₂ to HfO₂, which should shift nothing, yet its vacuum step lies 0.21 ± 0.05 V from that of the stack with no layer, for an unknown cause. So the zero of these shifts is unsure by about that much, and those from the blank were mostly more negative than the measured ones. This layer's mean shift is negative from the blank and positive from the stack with no layer, so the calculation doesn't show which way it moves a threshold.", "threshold_shift_of_all_cells_V": {"mean": -0.005, "standard_error": 0.066, "cells": 126, "mean_from_the_stack_with_no_layer": 0.207}, "r2SCAN": {"vacuum_step_hafnia_less_silica_eV": -1.312, "slab_gap_eV": 3.728, "highest_filled_state_shares": {"Si": 0.0, "O": 0.95, "Hf": 0.05, "Zr": 0.0}, "lowest_empty_state_shares": {"Si": 0.02, "O": 0.29, "Hf": 0.02, "Zr": 0.67}, "threshold_shift_V": 0.16, "largest_force_left_eV_per_angstrom": 0.114, "dopants": {"Zr": {"effective_coordination_number": 4.55, "oxygen_bond_angstrom": 2.032, "share_of_its_oxygens_on_Si": 0.94, "share_of_its_oxygens_on_Hf": 0.22}}, "Si_O_Si_bridges": 37, "oxygens_on_one_Si": 23, "O_O_bonds": 0}, "structure_from_the_learned_potentials": {"cell_angstrom": [10.5, 10.5, 28.0], "elements": "Si O O O O Si O Si O O O O O O O O Si O O O O Si Si O Si Si Si Si O O O O O O O O O Si O O O Si Si O O O Si O Si Si Si Si O O Si O O O O O O O Si Si O O Si Si O Si O O Hf O O O Hf O O Hf O Hf Hf Hf O O O Hf Hf Hf O O O O O O O O O O O Hf O Hf Hf O O O Hf Hf O Hf O Hf O O O O O Hf Hf O O O O O Hf O O O O Hf Hf O Hf O O O O O O O Hf Hf O O O O O O Zr Zr Zr Zr O O", "tags": "111110011001101000000000011101110111111111001001100110110110101100000001212111111121211212121212122122221121111111212222212221112212211122221222111111111111", "positions_angstrom": [[2.974, 0.652, 11.222], [6.31, 6.431, 13.855], [7.533, 9.19, 12.697], [2.625, 0.046, 12.678], [4.24, 10.415, 10.564], [8.188, 0.898, 6.873], [1.486, 5.811, 5.224], [4.179, 3.547, 12.018], [1.18, 3.465, 10.398], [5.612, 6.841, 7.22], [10.018, 4.666, 8.483], [0.713, 1.673, 12.111], [8.964, 5.801, 18.916], [2.063, 1.444, 7.844], [8.83, 9.147, 10.394], [3.98, 1.221, 5.895], [5.26, 0.381, 6.466], [0.76, 6.857, 7.539], [5.217, 0.581, 8.067], [10.128, 4.132, 5.977], [8.543, 2.496, 7.2], [6.962, 6.324, 8.019], [1.515, 7.2, 6.133], [6.756, 0.891, 6.061], [4.861, 9.972, 9.175], [1.77, 4.818, 10.97], [0.005, 2.416, 10.885], [9.653, 2.1, 15.842], [9.312, 0.175, 5.899], [8.042, 4.395, 13.563], [7.677, 5.988, 11.303], [3.279, 4.763, 11.426], [3.102, 7.544, 6.347], [10.17, 9.558, 12.646], [3.602, 2.181, 11.412], [5.68, 4.103, 11.569], [6.279, 9.39, 9.734], [4.374, 4.361, 14.999], [1.841, 0.265, 10.083], [10.278, 1.561, 9.485], [6.294, 5.52, 9.288], [7.093, 5.277, 14.619], [1.259, 4.335, 5.937], [4.125, 8.691, 8.482], [1.495, 5.91, 9.818], [7.865, 5.227, 7.154], [2.407, 1.551, 6.214], [5.128, 6.739, 11.465], [6.605, 9.849, 13.882], [0.943, 5.465, 8.36], [9.067, 4.085, 7.232], [7.756, 9.164, 9.178], [8.135, 5.86, 15.684], [0.387, 9.993, 7.763], [8.76, 9.834, 11.864], [7.991, 2.491, 15.386], [1.448, 0.438, 5.518], [9.341, 3.45, 11.502], [5.968, 4.176, 15.037], [7.754, 7.709, 8.452], [8.559, 0.946, 11.806], [8.077, 10.421, 8.218], [6.126, 5.609, 10.901], [1.193, 6.477, 13.483], [0.643, 8.482, 5.58], [5.111, 9.277, 6.142], [0.287, 9.986, 6.14], [4.492, 8.036, 7.025], [2.027, 2.975, 5.48], [0.948, 0.635, 8.764], [1.867, 4.512, 7.44], [1.226, 6.124, 15.083], [8.456, 9.623, 21.238], [7.391, 9.663, 15.264], [4.576, 9.616, 22.724], [5.958, 2.585, 18.931], [10.007, 0.729, 18.744], [0.865, 9.957, 18.384], [0.846, 1.984, 15.994], [2.59, 6.136, 16.792], [8.907, 8.057, 16.969], [4.889, 7.9, 18.632], [0.622, 0.861, 22.334], [2.299, 9.464, 17.242], [7.341, 0.874, 20.954], [8.69, 2.623, 19.107], [9.471, 3.476, 16.878], [5.873, 0.869, 22.348], [7.608, 6.355, 17.58], [3.213, 6.107, 21.243], [8.527, 9.899, 19.053], [1.767, 9.609, 22.762], [6.067, 6.21, 19.065], [4.576, 6.11, 22.725], [3.898, 5.926, 14.985], [1.768, 6.106, 22.762], [0.793, 2.4, 18.781], [7.021, 6.122, 22.776], [1.771, 2.608, 22.761], [3.553, 5.964, 18.688], [4.626, 4.366, 20.76], [0.624, 7.86, 22.339], [4.622, 0.864, 20.762], [0.623, 4.359, 22.338], [2.204, 2.65, 17.37], [3.266, 0.83, 17.126], [4.579, 2.618, 22.717], [6.674, 4.471, 17.442], [7.44, 2.6, 17.435], [10.349, 7.771, 15.708], [2.467, 7.306, 13.04], [4.818, 0.874, 18.603], [0.915, 5.261, 12.33], [10.18, 4.169, 18.635], [9.869, 0.873, 20.751], [1.167, 7.515, 17.176], [9.873, 7.868, 20.755], [4.626, 7.859, 20.766], [9.826, 9.623, 22.709], [5.872, 4.369, 22.35], [8.459, 6.122, 21.243], [0.942, 9.426, 15.355], [7.344, 7.871, 20.958], [7.022, 2.62, 22.77], [7.018, 9.62, 22.767], [5.912, 9.662, 18.81], [5.055, 4.419, 18.74], [3.428, 9.519, 19.043], [2.095, 0.859, 20.946], [9.827, 6.117, 22.716], [1.394, 4.637, 17.605], [8.457, 2.623, 21.239], [3.212, 9.61, 21.245], [3.723, 3.933, 16.463], [7.426, 9.654, 17.284], [3.928, 3.563, 13.646], [9.87, 4.371, 20.754], [2.099, 7.858, 20.953], [7.343, 4.376, 20.959], [2.095, 4.358, 20.948], [3.486, 2.743, 19.02], [9.829, 2.619, 22.711], [5.874, 7.866, 22.352], [3.211, 2.611, 21.24], [10.09, 6.929, 13.493], [9.743, 1.505, 14.25], [5.166, 9.076, 13.823], [6.458, 0.961, 13.553], [3.656, 7.936, 16.95], [6.361, 7.888, 17.188], [9.178, 5.349, 12.265], [7.986, 2.166, 13.327], [4.57, 7.299, 13.307], [0.854, 0.271, 13.575], [6.301, 0.937, 17.124], [9.062, 0.922, 16.929]]}, "structure_after_r2SCAN": {"cell_angstrom": [10.5, 10.5, 28.0], "elements": "Si O O O O Si O Si O O O O O O O O Si O O O O Si Si O Si Si Si Si O O O O O O O O O Si O O O Si Si O O O Si O Si Si Si Si O O Si O O O O O O O Si Si O O Si Si O Si O O Hf O O O Hf O O Hf O Hf Hf Hf O O O Hf Hf Hf O O O O O O O O O O O Hf O Hf Hf O O O Hf Hf O Hf O Hf O O O O O Hf Hf O O O O O Hf O O O O Hf Hf O Hf O O O O O O O Hf Hf O O O O O O Zr Zr Zr Zr O O", "tags": "111110011001101000000000011101110111111111001001100110110110101100000001212111111121211212121212122122221121111111212222212221112212211122221222111111111111", "positions_angstrom": [[2.946, 0.578, 11.207], [6.325, 6.306, 13.782], [7.526, 9.102, 12.571], [2.61, -0.006, 12.675], [4.21, 10.317, 10.572], [8.188, 0.898, 6.873], [1.486, 5.811, 5.224], [4.197, 3.444, 11.892], [1.231, 3.373, 10.297], [5.612, 6.841, 7.22], [10.018, 4.666, 8.483], [0.756, 1.633, 12.079], [8.967, 5.523, 18.743], [2.063, 1.444, 7.844], [8.885, 9.102, 10.339], [3.98, 1.221, 5.895], [5.26, 0.381, 6.466], [0.76, 6.857, 7.539], [5.217, 0.581, 8.067], [10.128, 4.132, 5.977], [8.543, 2.496, 7.2], [6.962, 6.324, 8.019], [1.515, 7.2, 6.133], [6.756, 0.891, 6.061], [4.861, 9.972, 9.175], [1.804, 4.716, 10.897], [0.047, 2.357, 10.849], [9.603, 1.888, 15.665], [9.312, 0.175, 5.899], [8.058, 4.266, 13.421], [7.68, 5.915, 11.252], [3.33, 4.673, 11.289], [3.102, 7.544, 6.347], [10.166, 9.534, 12.64], [3.609, 2.096, 11.285], [5.712, 3.999, 11.497], [6.291, 9.404, 9.732], [4.372, 4.167, 14.86], [1.824, 0.205, 10.062], [10.262, 1.523, 9.459], [6.297, 5.46, 9.241], [7.1, 5.11, 14.482], [1.259, 4.335, 5.937], [4.125, 8.691, 8.482], [1.487, 5.873, 9.824], [7.865, 5.227, 7.154], [2.407, 1.551, 6.214], [5.126, 6.636, 11.394], [6.563, 9.727, 13.738], [0.943, 5.465, 8.36], [9.067, 4.085, 7.232], [7.764, 9.162, 9.171], [8.154, 5.617, 15.568], [0.387, 9.993, 7.763], [8.786, 9.778, 11.812], [7.913, 2.302, 15.256], [1.448, 0.438, 5.518], [9.365, 3.388, 11.373], [5.968, 3.994, 14.838], [7.754, 7.709, 8.452], [8.527, 0.879, 11.706], [8.077, 10.421, 8.218], [6.142, 5.52, 10.848], [1.215, 6.3, 13.394], [0.643, 8.482, 5.58], [5.111, 9.277, 6.142], [0.287, 9.986, 6.14], [4.492, 8.036, 7.025], [2.027, 2.975, 5.48], [0.948, 0.635, 8.764], [1.867, 4.512, 7.44], [1.21, 5.867, 14.962], [8.432, 9.328, 21.059], [7.342, 9.495, 15.114], [4.551, 9.321, 22.545], [5.934, 2.327, 18.779], [9.962, 0.448, 18.569], [0.832, 9.684, 18.246], [0.833, 1.683, 15.722], [2.557, 5.886, 16.656], [8.869, 7.825, 16.806], [4.86, 7.631, 18.465], [0.598, 0.566, 22.156], [2.257, 9.202, 17.095], [7.317, 0.579, 20.776], [8.681, 2.348, 18.929], [9.486, 3.233, 16.701], [5.849, 0.574, 22.17], [7.592, 6.099, 17.45], [3.189, 5.812, 21.065], [8.489, 9.626, 18.867], [1.742, 9.314, 22.584], [6.053, 5.94, 18.91], [4.552, 5.816, 22.547], [3.9, 5.726, 14.888], [1.744, 5.811, 22.584], [0.773, 2.1, 18.554], [6.997, 5.828, 22.598], [1.747, 2.313, 22.583], [3.535, 5.697, 18.541], [4.602, 4.071, 20.582], [0.6, 7.564, 22.16], [4.598, 0.569, 20.584], [0.599, 4.064, 22.159], [2.187, 2.369, 17.178], [3.226, 0.554, 16.943], [4.555, 2.323, 22.539], [6.646, 4.217, 17.269], [7.403, 2.341, 17.281], [10.328, 7.557, 15.572], [2.486, 7.14, 12.978], [4.782, 0.608, 18.429], [0.96, 5.072, 12.282], [10.182, 3.892, 18.474], [9.844, 0.578, 20.572], [1.13, 7.25, 17.038], [9.849, 7.573, 20.577], [4.602, 7.564, 20.587], [9.802, 9.328, 22.53], [5.848, 4.074, 22.172], [8.435, 5.827, 21.065], [0.932, 9.209, 15.265], [7.32, 7.576, 20.779], [6.998, 2.325, 22.592], [6.994, 9.325, 22.589], [5.877, 9.393, 18.636], [5.039, 4.153, 18.575], [3.404, 9.251, 18.88], [2.071, 0.564, 20.768], [9.803, 5.822, 22.538], [1.396, 4.351, 17.453], [8.433, 2.328, 21.061], [3.188, 9.315, 21.066], [3.726, 3.667, 16.292], [7.373, 9.386, 17.116], [3.894, 3.415, 13.504], [9.846, 4.076, 20.576], [2.075, 7.563, 20.775], [7.319, 4.081, 20.781], [2.071, 4.064, 20.77], [3.457, 2.448, 18.823], [9.805, 2.324, 22.532], [5.85, 7.571, 22.174], [3.187, 2.316, 21.061], [10.131, 6.81, 13.383], [9.644, 1.393, 14.062], [5.128, 8.952, 13.687], [6.374, 0.832, 13.424], [3.62, 7.677, 16.795], [6.325, 7.61, 17.015], [9.202, 5.241, 12.145], [7.874, 2.061, 13.193], [4.572, 7.156, 13.23], [0.864, 0.235, 13.611], [6.256, 0.689, 16.974], [9.048, 0.69, 16.742]]}, "run_times": ["melt and quench of 2 cells with the learned potential PET-MAD, 64 runs (156 atoms): 1,876 to 5,556 s each on 4 vCPUs (AMD EPYC, Intel Xeon).", "r²SCAN relaxation, 128 runs (156 atoms): 100 to 693 s each on 16 vCPUs (AMD EPYC, Intel Xeon).", "HSE06 single point, 4 runs (156 atoms): 367 to 879 s each on 16 vCPUs (AMD EPYC, Intel Xeon)."]}